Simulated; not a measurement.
{"formula": "ThNBr", "space_group": "P4/nmm", "property": "Seebeck coefficient against doping and temperature", "of": {"carriers": "holes"}, "method": {"name": "Boltzmann equation at a constant relaxation time, on r²SCAN's bands with spin–orbit coupling and without rVV10", "program": "The DFT code and BoltzTraP2 26.3.1", "known_error": "In our only tests with gaps over 1 eV in r²SCAN, on three oxides and TiCoSb, whose gaps reach 2.2 eV, it fell short of all 14 measured coefficients, typically by a third."}, "notes": ["BoltzTraP2 interpolated the bands from 251 k-points that symmetry leaves distinct, and misses further points near the edges by about 1 meV.", "Each mass is that of one parabolic band with as many holes and the same conductivity or Seebeck coefficient.", "While one sign of carrier conducts, the coefficient depends on how the relaxation time changes with energy, and not on its length. The second set of values has scattering in proportion to the density of states, which in doped crystals missed measurements by more, nearly always falling short, and sometimes had the wrong sign.", "Doping only moves the Fermi level in the static crystal's bands, which is crude at 10²¹ per cm³. Phonon drag and polarons are left out, and whether the crystal can be so doped or so heated isn't calculated.", "The remaining notes are on the crystal's structure and ground state.", "The gap in r²SCAN+rVV10 is typically 20 to 30% too narrow, by our tests."], "caution": "Some of these results are doubtful; see the notes after them.", "values": {"net_doping_per_cm3": [1e+18, 1e+19, 1e+20, 1e+21], "seebeck_coefficient_microvolt_per_K": {"300 K": [703, 504, 307, 119], "600 K": [773, 575, 377, 183], "900 K": [809, 611, 413, 216]}, "seebeck_coefficient_with_scattering_by_density_of_states_microvolt_per_K": {"300 K": [674, 476, 280, 92], "600 K": [741, 542, 344, 151], "900 K": [785, 587, 389, 195]}, "seebeck_coefficient_by_axis_microvolt_per_K": {"a": {"300 K": [702, 504, 306, 118], "600 K": [771, 573, 374, 180], "900 K": [808, 609, 411, 214]}, "c": {"300 K": [770, 573, 385, 254], "600 K": [885, 686, 488, 280], "900 K": [877, 679, 480, 273]}}, "conductivity_over_relaxation_time_1e18_per_ohm_m_s": {"300 K": [0.024, 0.24, 2.4, 22], "600 K": [0.021, 0.2, 2.0, 19], "900 K": [0.018, 0.18, 1.8, 17]}, "conductivity_over_relaxation_time_by_axis_1e18_per_ohm_m_s": {"a": {"300 K": [0.035, 0.35, 3.5, 33], "600 K": [0.03, 0.3, 3.0, 28], "900 K": [0.026, 0.26, 2.6, 24]}, "c": {"300 K": [0.00053, 0.0053, 0.052, 0.68], "600 K": [0.0011, 0.011, 0.12, 1.4], "900 K": [0.0015, 0.015, 0.15, 1.6]}}, "fermi_level_below_the_valence_band_top_eV": {"300 K": [-0.15, -0.09, -0.03, 0.05], "600 K": [-0.36, -0.24, -0.12, 0.02], "900 K": [-0.58, -0.4, -0.22, -0.02]}, "conductivity_mass_in_electron_masses": {"300 K": [1.2, 1.2, 1.2, 1.3], "600 K": [1.4, 1.4, 1.4, 1.5], "900 K": [1.6, 1.6, 1.6, 1.7]}, "seebeck_mass_in_electron_masses": {"300 K": [5.1, 5.1, 5.0, 4.5], "600 K": [4.4, 4.4, 4.3, 4.1], "900 K": [3.9, 3.9, 3.8, 3.7]}, "highest_power_factor_over_relaxation_time_1e10_W_per_m_K2_s": {"300 K": 34, "600 K": 64, "900 K": 78}, "doping_at_that_power_factor_per_cm3": {"300 K": 5e+20, "600 K": 1e+21, "900 K": 1e+21}, "seebeck_coefficient_at_that_power_factor_microvolt_per_K": {"300 K": 166, "600 K": 183, "900 K": 216}, "gap_of_these_bands_eV": 2.88}, "structure": {"origin_choice": 2, "cell": {"a": 4.093, "c": 7.585}, "sites": [["Th", "2c", 0.25, 0.25, 0.1514], ["N", "2a", 0.75, 0.25, 0], ["Br", "2c", 0.25, 0.25, 0.6334]], "relaxed_in": "r²SCAN+rVV10", "starting_structure": "a calculated one from the Materials Project"}, "ground_state": {"method": "r²SCAN+rVV10", "program": "dft", "energy_above_hull_meV_per_atom": 0, "magnetic_order": "none"}, "notes_on_the_results": {"notes": ["The bands have a gap of 2.88 eV, against a gap of 2.89 eV without spin–orbit coupling. r²SCAN puts empty f bands too low and filled ones too high, so these results would be unreliable if the narrow f bands of Th lay near a band edge, which this calculation doesn't tell.", "Within 0.3 eV of their top, the valence bands have maxima at a point near k = (0.3, 0.3, 0) (4 valleys), at Γ (one valley, 0.06 eV lower), at a point near k = (0.23, 0, 0.5) (4 valleys, 0.13 eV lower) and at Γ (one valley, 0.29 eV lower). Here k is in the reciprocal axes of the conventional cell. Valleys with a barrier of under 15 meV between them count as one.", "The values without an axis are for grains of all orientations side by side. It can conduct under 5% as well along c as it does at best, so the coefficient there is of little use.", "The highest power factor is sought among the dopings of 10¹⁷ to 10²¹ per cm³ that give the coefficient the carriers' own sign, and leave the Fermi level within 0.5 eV of the gap. At 600 and 900 K it is still rising at one of those limits.", "The remaining notes are on the crystal's structure and ground state.", "The crystal's strongest bonds, judged by their lengths, formed layers before its relaxation, and now form a three-dimensional network."]}, "run_times": {"this_property": ["r²SCAN single point, 2 runs (6 atoms): 5 s (64 k-points) and 7 s (294 k-points) on 4 vCPUs (AMD EPYC).", "r²SCAN single point with band energies, 2 runs (6 atoms, 64 k-points): 6 s (bands at 10 k-points) and 8 s (bands at 67 k-points) on 4 vCPUs (AMD EPYC).", "r²SCAN+SOC single point with band energies (6 atoms, 64 k-points, bands at 40 k-points): 17 s on 4 vCPUs (AMD EPYC).", "r²SCAN+SOC single point with band energies, 2 runs (6 atoms, 64 k-points): 8 s (bands at 84 k-points) and 13 s (bands at 163 k-points) on 16 vCPUs (AMD EPYC).", "BoltzTraP2, band interpolation and Boltzmann transport (6 atoms, 8 bands, 251 irreducible k-points): 7 s on 4 vCPUs (Intel Xeon).", "BoltzTraP2, band interpolation and search for valleys (6 atoms, 8 bands, 251 irreducible k-points): 3 s on 4 vCPUs (Intel Xeon).", "Together these used 9.1 vCPU-minutes."]}}